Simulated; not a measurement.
{"formula": "Cr3RuRh2", "space_group": "P4/mmm", "property": "altermagnetism and spin splitting", "method": {"name": "r²SCAN", "program": "dft", "known_error": "Its classing of a given order agreed with a second analysis for all 137 antiferromagnets in our tests, so it is as sure as the calculated order and structure."}, "notes": ["The remaining notes are on the crystal's structure and ground state.", "r²SCAN puts the magnetic metals Cr, Fe and Co too low in energy beside many of their compounds, so one that has been made can seem unstable, most of all where that element is among its competing phases.", "r²SCAN can give a metal moments that are too large, or that the real one lacks, and can choose the wrong order.", "r²SCAN's large moments on Cr made several metals' volumes over 5% too large in our tests."], "structure": {"cell": {"a": 2.714, "c": 11.007}, "sites": [["Cr", "1a", 0, 0, 0], ["Cr", "2g", 0, 0, 0.3341], ["Ru", "1d", 0.5, 0.5, 0.5], ["Rh", "2h", 0.5, 0.5, 0.1677]], "relaxed_in": "r²SCAN", "starting_structure": "a calculated one from the Alexandria database"}, "values": {"is_altermagnet": false, "largest_spin_moment_within_a_sphere_μB": 2.9}, "ground_state": {"method": "r²SCAN", "program": "dft", "energy_above_hull_meV_per_atom": 66, "magnetic_order": "antiferromagnetic"}, "notes_on_the_results": {"notes": ["In the calculated order, spins are opposed in all of the Cr1–Cr1 pairs at 2.71 Å and in all of the Cr2–Cr2 pairs at 2.71 Å. An element's sites are numbered as they come in the structure. The real crystal's pattern can be another.", "It isn't an altermagnet, since a translation takes one spin's atoms to the other's, which makes the two spins' bands the same at every k-point. None of the orders that were searched is one."]}}